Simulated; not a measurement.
{"material": "amorphous Zn₅₂Sn₄₈ oxide", "nominal_atomic_percent": {"O": 59.68, "Sn": 19.35, "Zn": 20.97}, "how_its_cells_were_made": "The learned potential PET-MAD-S 1.6 cooled 6 melts of about 100 atoms (starting temperature 3200 to 3700 K) at 70 to 81 K/ps, with its pressure corrected to DFT's, to 45% of their starting temperature, and then to 300 K in a few ps. VASP, in r²SCAN+rVV10 without spin, then relaxed each glass's atoms and volume at 0 K. Springs kept the hot anions from pairing. So fast a quench leaves more disorder than a real glass has, and the composition may really crystallise or unmix.", "cell": "Number 1 of 6. One cell's values scatter about the glass's.", "atoms_in_the_cell": {"O": 59, "Sn": 19, "Zn": 21}, "structure": {"method": "A learned potential's quench, last relaxed in r²SCAN+rVV10 by our DFT code.", "cubic_cell_side_angstrom": 10.661, "positions_angstrom": {"O": [[9.85, 8.45, 8.57], [6.58, 5.07, 8.86], [0.5, 7.64, 0.13], [6.81, 1.73, 2.33], [1.9, 2.71, 0.9], [4.26, 8.87, 2.88], [5.98, 5.66, 3.49], [9.81, 9.05, 4.84], [6.45, 2.4, 7.38], [4.13, 4.33, 7.13], [3.79, 0.82, 7.37], [8.79, 7.88, 2.2], [10.66, 5.23, 1.51], [9.84, 2.8, 1.67], [3.78, 8.77, 10.6], [2.5, 4.44, 3.08], [9.61, 2.86, 6.97], [5.62, 2.22, 10.08], [0.31, 3.73, 4.37], [8.86, 0.24, 7.59], [1.45, 4.57, 6.39], [3.57, 8.89, 6.12], [7.48, 1.07, 5.31], [10.18, 6.18, 3.95], [1.86, 6.54, 8.53], [4.89, 0.29, 4.82], [3.26, 6.12, 0.84], [3.58, 3.83, 9.61], [2.02, 9.94, 4.18], [3.32, 0.73, 10.16], [4.81, 3.81, 1.66], [8.15, 3.26, 4.03], [7.25, 9.94, 3.25], [1.73, 7.27, 2.89], [8.83, 5.94, 10.14], [1.52, 2.56, 7.97], [9.54, 0.25, 2.15], [1.19, 10.23, 1.52], [2.44, 2.09, 5.01], [8.21, 10.18, 10.28], [5.48, 6.73, 6.6], [3.85, 1.21, 2.23], [10.19, 1.14, 4.64], [6.44, 7.4, 1.09], [7.87, 4.68, 1.72], [1.85, 9.37, 8.72], [9.38, 6.21, 7.17], [7.04, 7.65, 8.88], [3.56, 6.21, 4.56], [7.1, 4.79, 6.04], [0.4, 4.64, 9.51], [5.97, 10.02, 8.1], [8.48, 2.63, 9.98], [1.4, 7.31, 5.63], [0.3, 0.8, 9.78], [5.87, 10.35, 0.89], [7.52, 8.38, 6.46], [1.14, 0.43, 6.66], [5.15, 3.36, 4.44]], "Sn": [[6.45, 3.69, 2.84], [7.35, 6.36, 7.35], [5.08, 5.14, 5.46], [8.44, 1.19, 3.51], [5.36, 3.55, 8.57], [1.44, 5.43, 4.55], [2.09, 0.7, 8.53], [3.0, 0.29, 5.61], [7.86, 2.91, 6.06], [7.97, 9.37, 8.44], [2.17, 4.45, 8.25], [3.89, 2.41, 0.49], [10.37, 6.54, 9.01], [5.4, 0.02, 2.86], [9.34, 4.17, 0.23], [10.6, 7.15, 2.07], [0.7, 2.56, 5.92], [2.9, 8.15, 4.28], [0.37, 1.34, 1.09]], "Zn": [[3.41, 2.77, 3.53], [10.02, 10.45, 6.17], [7.44, 6.53, 2.5], [0.19, 9.45, 9.93], [9.5, 1.72, 8.64], [3.01, 10.09, 1.16], [1.85, 4.68, 1.18], [4.07, 5.51, 2.52], [5.36, 8.61, 6.88], [4.6, 7.69, 1.28], [10.05, 7.29, 5.63], [7.22, 1.24, 0.14], [4.95, 10.15, 9.77], [5.79, 0.74, 6.6], [2.08, 8.12, 7.29], [2.45, 7.42, 10.25], [7.62, 9.17, 1.19], [9.64, 4.3, 3.16], [0.24, 10.16, 3.48], [7.87, 9.07, 4.76], [6.89, 6.32, 10.31]]}}, "density": {"method": "The volume that VASP's r²SCAN+rVV10 gave after the learned potential's quench.", "known_error": "It was 4% from the measured density (root mean square) in 45 oxide glasses and dense films.", "g_per_cm3": 6.27}, "thermal_conductivity": {"method": "Calculated by the harmonic theory of Allen and Feldman, in r²SCAN+rVV10 without spin, by our plane-wave PAW DFT code. That relaxed the cell's atoms again at its volume, to 0.003 eV/Å, and found its force constants by perturbation theory, at 500 eV and Γ. They were interpolated to 4×4×4 wavevectors, with the long-ranged forces of the Born charges. A mode's diffusivity sums its couplings to the others by the heat flux, and we gave that sum's delta function a Gaussian's standard deviation of 1 meV, which is four spacings of the lower half of the modes. The modes have Bose–Einstein statistics, and the structure is frozen at every temperature. Anharmonicity, the long free paths of sound waves, any electrons' heat and a film's interfaces are left out.", "known_error": "It usually reads low, and it failed its check on films. For about 55 bulk oxide glasses at room temperature, it gave a median 0.8 of the measured value, and 0.65 to 1.1 for eight in ten. About a quarter of those were measured as diffusivities, which we multiplied by our own heat capacities. For 19 oxide and nitride films the median was 0.8 too, but that range was 0.5 to 1.6, and it predicted the changes between one laboratory's films no better than assuming none. In–Zn and In–Ga–Zn oxides read 0.45 to 0.75, and no oxide of Hf or Zr could be checked. Other temperatures are nearly unchecked, and the cold values can be much lower still, as Si₃N₄'s was at 100 K.", "at_300_k_w_per_m_k": 0.827, "along_x_y_and_z_at_300_k_w_per_m_k": [0.795, 0.839, 0.848], "by_temperature_w_per_m_k": {"100 K": 0.457, "150 K": 0.606, "200 K": 0.708, "250 K": 0.778, "300 K": 0.827, "400 K": 0.887, "500 K": 0.919, "600 K": 0.939}}, "dielectric_response": {"method": "Perturbation theory in r²SCAN+rVV10 by our DFT code, on a shifted 2×2×2 mesh, with the ions' part from the harmonic modes at Γ. One soft mode can dominate that part in a cell.", "known_error": "These weren't themselves checked against measurements. In 356 oxide cells both constants were a median 2% above those of a method in VASP, whose static constant erred by about 25% against measured oxides. That one was 1.6 to 1.8 times too high for five of nine films with much La or Zr, and only 0.4 to 0.6 of the four highest measured constants, those of Nb₂O₅, SrTa₂O₆, LaLuO₃ and a bismuth borate.", "electronic_dielectric_constant": 4.32, "static_dielectric_constant": 14.3, "mean_born_charges_e": {"O": -2.08, "Sn": 4.03, "Zn": 2.19}}, "run_times": ["r²SCAN+rVV10 relaxation, perturbation theory with a field and Allen–Feldman sums in our DFT code (99 atoms): 640 s on 16 vCPUs (AMD EPYC)."]}